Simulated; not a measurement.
{"formula": "Ba4SrO5", "space_group": "I4/m", "property": "orbital make-up of the electronic states", "method": {"name": "r²SCAN, with Löwdin's projections of the states", "program": "our DFT code", "known_error": "In our tests on 61 crystals, our DFT code and VASP agreed within 0.05 eV on a centre and 1 point on a share nine times in ten, but another choice of orbitals often changes a share by 10 to 60% of itself, and typically moves a centre by 0.1 eV, or by 0.3 for an early metal's d and 0.7 for a metal's p."}, "notes": ["Our DFT code projects the states on free atoms' orbitals, made orthogonal by Löwdin's method, and our own script averages over energy, so counts and shares are approximate.", "A shell's centre is the mean energy of the middle 80% of its filled states, over all its element's atoms, and its marks are the means around their 10% and 90% points. Its count includes its share of the bonds, so a formally empty shell has one too.", "What a shell has below the lowest energy that is counted, as in the 2s bands of N, O and F, is left out, so its count can be short.", "Energies are from the valence-band top, and states are counted down to −12 eV, or −17 for Ba 5p. A shell may have gaps between its marks, so its centre is a mean and needn't be a level. Weight in a distant band can pull a mark far out, and the centre too.", "The shares of the highest filled and the lowest empty state are means over any states that are degenerate with them. Those within 0.3 eV can differ, since a flatter band nearby can outweigh that state.", "The rest of the states lies in shells that aren't named, such as most elements' outer s, or in no orbital, as between the atoms. Most metals' empty p shells aren't projected on, so their neighbours' counts and shares take in part of that weight.", "The empty d shells of Ba and Sr are projected on for the shares, and not for the counts.", "The d shells of Ba and Sr are wide enough to take in part of the neighbours' states, so their weight in the filled states can be too high.", "These states are calculated without spin–orbit coupling, which would split Ba 5p.", "The remaining notes are on the crystal's structure and ground state.", "The gap in r²SCAN is typically 20 to 30% too narrow, by our tests."], "values": {"filled_shells": {"Ba 5p": {"electrons_per_atom": 6.0, "centre_eV": -11.03, "lower_mark_eV": -11.6, "upper_mark_eV": -10.6}, "O 2p": {"electrons_per_atom": 5.4, "centre_eV": -0.97, "lower_mark_eV": -1.6, "upper_mark_eV": -0.4}}, "shares_within_0.3_eV_of_the_valence_band_top_percent": {"O 2p": 87, "Ba 5d": 3, "Sr 4d": 1, "the rest": 8}, "shares_within_0.3_eV_of_the_conduction_band_bottom_percent": {"Ba 5d": 86, "Sr 4d": 11, "O 2p": 1, "the rest": 1}, "shares_of_the_highest_filled_state_percent": {"O 2p": 91, "the rest": 9}, "shares_of_the_lowest_empty_state_percent": {"Ba 5d": 88, "Sr 4d": 11, "the rest": 1}}, "structure": {"cell": {"a": 8.648, "c": 5.472}, "sites": [["Ba", "8h", 0.2024, 0.3985, 0], ["Sr", "2a", 0, 0, 0], ["O", "2b", 0, 0, 0.5], ["O", "8h", 0.0953, 0.7137, 0]], "relaxed_in": "r²SCAN", "starting_structure": "a calculated one from the Alexandria database"}, "ground_state": {"method": "r²SCAN", "program": "our DFT code", "energy_above_hull_meV_per_atom": 15, "magnetic_order": "none"}, "notes_on_the_results": {"notes": ["The highest energy at which Ba 5p holds most of the states is −10.61 eV, and the next band begins 8.50 eV above that."]}, "run_times": {"this_property": ["Our DFT code, r²SCAN single point with density of states, 2 runs (10 atoms, 6×6×6 k-mesh, 12×12×12 k-mesh for the density of states): 16 to 20 s each on 16 vCPUs (AMD EPYC).", "Of these, the runs added for the analysis of the shells (methods run: r²SCAN) used 5.3 vCPU-minutes.", "Of these, the runs added for the analysis of the band edges (methods run: r²SCAN) used 4.3 vCPU-minutes.", "A calculation may also rest on runs that weren't added for it."]}}